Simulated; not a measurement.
{"formula": "Hf3IrSi3", "space_group": "C2/m", "property": "relaxed structure and formation energy", "method": {"name": "r²SCAN", "program": "dft", "known_error": "On alloys and other crystals with few anions or none in our tests, it missed measured formation enthalpies by 0.05 eV per atom and volumes by 1.5% on average. Its competing phases and elements may have used any of our builds. Put on one zero, their energies agreed within 0.13 meV per atom in nine of ten, but about one magnetic run in fifty ended in another state."}, "notes": ["A learned potential took the relaxation's first steps, and DFT finished it. No distortion of lower symmetry was looked for, except any that an order of spins or orbitals brings, so the crystal may be unstable against one.", "The values with spin–orbit coupling rest on a further run, with no atom moved. All the others leave it out.", "The hull is built from a list of measured and predicted phases of these elements, in the same method. Most of those were relaxed by a learned potential and then loosely by DFT, which in a few left the potential's cell as it was.", "In our tests the cohesive energies of 22 transition metals missed by 0.4 eV per atom on average, and a compound carries its elements' errors in proportion.", "The states at the Fermi level are averaged over about 0.1 eV.", "A label such as Hf1 counts that element's sites, in the structure's order.", "The formation energy is relative to hcp Hf, fcc Ir and diamond Si."], "structure": {"cell": {"a": 10.009, "b": 3.908, "c": 12.693, "beta": 110.49}, "sites": [["Hf", "4i", 0.0142, 0, 0.3729], ["Hf", "4i", 0.1076, 0, 0.9205], ["Hf", "4i", 0.2433, 0, 0.2234], ["Ir", "4i", 0.263, 0, 0.592], ["Si", "4i", 0.3763, 0, 0.4506], ["Si", "4i", 0.3852, 0, 0.926], ["Si", "4i", 0.4688, 0, 0.7672]], "relaxed_in": "r²SCAN", "before_relaxation": {"source": "a calculated one from the Alexandria database", "space_group": "C2/m", "cell": {"a": 10.048, "b": 3.929, "c": 12.735, "beta": 110.41}, "sites": [["Hf", "4i", 0.0141, 0, 0.3724], ["Hf", "4i", 0.1081, 0, 0.9209], ["Hf", "4i", 0.2424, 0, 0.2233], ["Ir", "4i", 0.2633, 0, 0.593], ["Si", "4i", 0.3767, 0, 0.4505], ["Si", "4i", 0.3849, 0, 0.9261], ["Si", "4i", 0.4704, 0, 0.768]]}}, "values": {"formation_energy_eV_per_atom": -0.945, "energy_above_hull_meV_per_atom": 44, "cohesive_energy_eV_per_atom": 6.69, "band_gap_eV": 0.0, "states_at_fermi_level_per_eV_per_atom": 0.42, "unenhanced_sommerfeld_coefficient_mJ_per_K2_per_mol_of_atoms": 0.99, "density_g_per_cm3": 11.6, "volume_Å3_per_atom": 16.61, "magnetic_order": "none", "formation_energy_with_spin_orbit_eV_per_atom": -0.944, "band_gap_with_spin_orbit_eV": 0.0, "states_at_fermi_level_with_spin_orbit_per_eV_per_atom": 0.4, "dimensions_of_bonding": 3, "is_polar": false, "nearest_neighbours_Å": {"Ir–Si": 2.35, "Si–Si": 2.35, "Hf–Si": 2.69}, "neighbours": {"Hf1": "6 Si (2 at 2.69, 2 at 2.76 and 2 at 2.88 Å), 4 Ir (2 at 2.88, 1 at 2.96 and 1 at 3.01 Å) and 5 Hf (3 at 3.34, 1 at 3.45 and 1 at 3.49 Å) [1 more Si at 3.41 Å]", "Hf2": "7 Si at 2.74 to 2.98 Å and 8 Hf at 3.34 to 3.60 Å", "Hf3": "6 Si at 2.71 to 2.92 Å, 2 Ir at 3.07 Å and 7 Hf at 3.34 to 3.60 Å", "Ir": "4 Si (2 at 2.35, 1 at 2.44 and 1 at 2.45 Å), 6 Hf at 2.88 to 3.07 Å and 2 Ir at 2.99 Å", "Si1": "3 Ir (2 at 2.35 and 1 at 2.44 Å), 1 Si at 2.35 Å and 5 Hf (1 at 2.72, 2 at 2.76 and 2 at 2.88 Å)", "Si2": "2 Si at 2.41 and 2.44 Å (98° apart) and 7 Hf at 2.71 to 2.98 Å", "Si3": "1 Si at 2.44 Å, 1 Ir at 2.45 Å and 7 Hf at 2.69 to 2.92 Å"}, "lowest_mixture_of_other_formulas": [{"formula": "Hf2IrSi2", "space_group": "P4/mbm", "share_of_atoms": 0.714, "formation_energy_eV_per_atom": -1.042, "structure_is_from": "Alexandria"}, {"formula": "HfSi", "space_group": "Pnma", "share_of_atoms": 0.286, "formation_energy_eV_per_atom": -0.857, "structure_is_from": "the Materials Project"}], "energy_above_that_mixture_meV_per_atom": 44}, "notes_on_the_results": {"notes": ["Another structure of this formula, one built by analogy with a form of Sc₃IrSi₃, in space group Pnma, lies 28 meV per atom below the crystal. That structure has a formation energy of −0.973 eV per atom and 16.4 Å³ per atom, and is listed with 28 atoms in its primitive cell. On its own mesh of k-points, that structure's gap is zero in r²SCAN.", "The relaxed crystal is itself among the listed phases, one from Alexandria.", "No lower state came from starting with parallel spins."]}, "run_times": {"relaxation_and_ground_state": ["The learned potential PET-MAD, first guess at the structure, which DFT may not use (14 atoms): 14 s on 4 vCPUs (AMD EPYC).", "r²SCAN single point, 4 runs (14 atoms): from 12 s (144 k-points, light settings) to 99 s (432 k-points) on 4 vCPUs, summing to 2.6 min.", "r²SCAN single point (14 atoms, 144 k-points, spin-polarised, light settings): 11 s on 16 vCPUs (AMD EPYC).", "r²SCAN relaxation (14 atoms, 200 k-points, 6 steps): 4 s on one H100 GPU.", "r²SCAN single point with band energies (14 atoms, 225 k-points, bands at 294 k-points): 25 s on 16 vCPUs (AMD EPYC).", "r²SCAN single point with density of states (14 atoms, 108 k-points, 864-point k-mesh for the density of states): 3 s on one H100 GPU.", "r²SCAN+SOC single point with density of states (14 atoms, 108 k-points, 864-point k-mesh for the density of states): 5 s on one H100 GPU.", "Together these used 21 vCPU-minutes and 12 s of an H100."]}}